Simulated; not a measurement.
{"formula": "MgWO4", "space_group": "P2/c", "property": "how the gap and the moments change with volume and pressure", "method": {"name": "a calculation under pressure, starting from the crystal as relaxed in rVV10", "program": "VASP 6.6.1", "run_in": "rVV10", "as_run": ["VASP calculated the response to pressure, in rVV10."], "in_general": "The crystal is held at 2% less and more volume, or 1% if its gap is narrow, with its shape and atoms relaxed, in the ground state's own method and magnetic order. The gap is that method's own, and not a hybrid's. No slope counts where the two sides differ widely, as when another band edge or spin state takes over. Our DFT code or VASP gives each cell's forces, stress, moments and levels. Our DFT code relaxes the atoms, and our own scripts do so for VASP, whose stress they correct for its cutoff. They also choose the cells and take differences."}, "structure": {"cell": {"a": 4.72, "b": 5.752, "c": 4.987, "beta": 90.47}, "sites": [["Mg", "2e", 0, 0.1712, 0.25], ["W", "2f", 0.5, 0.6829, 0.25], ["O", "4g", 0.2419, 0.1217, 0.5987], ["O", "4g", 0.2824, 0.392, 0.064]], "relaxed_in": "rVV10", "starting_structure": "a measured one from the Crystallography Open Database"}, "values": {"gap's_slope_with_the_logarithm_of_the_volume_in_eV": -1.06, "gap's_slope_with_pressure_in_meV_per_GPa": 7.6, "least_direct_gap's_slope_with_the_logarithm_of_the_volume_in_eV": -1.27, "growth_of_the_moments_for_1%_more_volume_in_%": null, "bulk_modulus_under_hydrostatic_pressure_in_GPa": 140}, "notes_on_the_results": {"notes": ["VASP calculated the response to pressure, in rVV10.", "Under pressure: with 2% less and more volume (steps of 0.02 in ln V), and the shape and atoms relaxed, the pressure changes by +2.93 and −2.66 GPa, which is a bulk modulus of 140 GPa. Each 1% of volume changes a by 0.36%, b by 0.38% and c by 0.26%.", "The rVV10 gap changes by +22 meV when squeezed and by −21 meV when stretched, so dE/d ln V is −1.06 eV and dE/dP is 7.6 meV per GPa.", "The least direct gap changes by +26 meV when squeezed and by −25 meV when stretched, so its dE/d ln V is −1.27 eV and its dE/dP is 9.1 meV per GPa."]}, "run_times": {"this_calculation": ["The learned potential PET-OMat, finite-difference Hessian to precondition DFT's relaxation, 7 runs (12 atoms): 8 to 11 s each on 4 vCPUs (AMD EPYC), summing to 69 s.", "VASP, rVV10 relaxation in a fixed cell, 7 runs (12 atoms, 300 k-points): from 3.5 min (2 steps) to 7.7 min (3 steps) on 16 vCPUs, summing to 41 min.", "VASP, rVV10 single point with band energies, 3 runs (12 atoms, 72 k-points, bands at 97 k-points): 2.2 to 3.0 min each on 16 vCPUs, summing to 8.2 min.", "Together these used 13 vCPU-hours."]}}